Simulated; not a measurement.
{"formula": "Cu2Sn3Cl8", "space_group": "C2/m", "property": "Bader charges", "method": {"name": "r²SCAN+rVV10, with Bader's analysis of the density", "program": "our DFT code", "known_error": "In our tests on over 100 crystals, our DFT code's and VASP's mean charges of an element differed by 0.01 e in the median, and by about 0.3 e at most, in perchlorates, where our DFT code's match a calculation with all the electrons."}, "notes": ["A Bader charge is not an oxidation state: in a salt it's usually smaller, and in an alloy it also counts how the atoms share the space.", "Our own script averages the atoms' charges, and gives any maximum of the density on a bond between two like atoms of a non-metal or metalloid to those atoms.", "The values leave out spin–orbit coupling.", "The remaining notes are on the crystal's structure and ground state.", "r²SCAN binds monovalent Cu in halides too weakly against divalent Cu and the metal, by 0.3 to 0.5 eV for each Cu atom in our tests against measurement. So it makes the real CuCl, CuBr and CuI unstable, and halides with less Cu too stable.", "r²SCAN+rVV10 puts Cu's and Ag's filled d levels too high, so such a compound's gap is typically 1 to 2 eV too narrow, and can close."], "caution": "The crystal's structure or ground state is in some doubt; see the notes after the results.", "structure": {"cell": {"a": 12.292, "b": 8.35, "c": 7.127, "beta": 112.69}, "sites": [["Cu", "4i", 0.3781, 0, 0.9169], ["Sn", "2a", 0, 0, 0], ["Sn", "4h", 0, 0.2611, 0.5], ["Cl", "4i", 0.1344, 0, 0.7525], ["Cl", "4i", 0.368, 0, 0.2296], ["Cl", "8j", 0.1284, 0.2639, 0.242]], "relaxed_in": "r²SCAN+rVV10", "starting_structure": "a calculated one from the Alexandria database"}, "values": {"mean_charges_e": {"Cu": 0.65, "Sn": 1.33, "Cl": -0.66}, "mean_basin_volumes_Å3": {"Cu": 13.9, "Sn": 22.6, "Cl": 29.9}}, "ground_state": {"method": "r²SCAN+rVV10", "program": "our DFT code", "energy_above_hull_meV_per_atom": 79, "magnetic_order": "none"}, "notes_on_the_results": {"notes": ["The remaining notes are on the crystal's structure and ground state.", "The crystal's strongest bonds, judged by their lengths, formed layers before its relaxation, and now form a three-dimensional network."]}, "run_times": {"this_property": ["Our DFT code, r²SCAN+rVV10 single point with Bader charges (13 atoms, 126 k-points): 19 s on 16 vCPUs (Intel Xeon)."]}}